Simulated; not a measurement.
{"series": "Al(CH3)2Cl* → Al(CH3)Cl* + CH3* on RhAl(110)", "what_changes": "the layer that covers the face", "about": "These values are gathered from the members' own records, and the series may have further members that aren't given here. A pair of members is compared in the methods that have both. The methods disagree on it if two put it in opposite orders, each by more than any stated margin, and it's otherwise too close to tell if one is within that margin. Signs are counted likewise. A percentage is null where the mean size is within the margin. Agreement between methods doesn't show that they're right.", "quantities": [{"quantity": "the top above the free molecule, in eV", "methods_and_checks": ["Plane-wave PAW DFT. rev-vdW-DF2 made the structures and vibrations, from starts that learned potentials proposed, and r²SCAN+rVV10, optB88-vdW and RPBE are single points on those structures. optB88-vdW is close kin to rev-vdW-DF2, so their agreement shows little. RPBE has no dispersion, so it binds large fragments too weakly, to the slab and to each other. A star marks what is adsorbed. Energies are electronic, with no zero-point energy unless they say so. PET-MAD ran with D3 dispersion. A covered cell keeps its whole layer, and no barrier to getting through that is counted. Against 15 barriers of small molecules on Ru, Rh, Ir and NiAl, derived from measurements (three are those of functionals that match molecular beams, one of them RPBE), the mean absolute error was 0.41 eV (46% of the mean size) in rev-vdW-DF2, 0.50 (55%) in r²SCAN+rVV10, 0.35 (39%) in optB88-vdW and 0.16 (18%) in RPBE. On average rev-vdW-DF2 put the 7 from the gas 0.56 eV (77%) too low, the 5 splittings on the surface 0.29 eV (31%) too low and the 3 recombinations 0.28 eV (22%) too high. In rev-vdW-DF2, 29 differences between them of over 0.2 eV (0.87 on average) were 58% off, and 86% had the right sign. So rev-vdW-DF2 missed our pass mark (0.2 eV and 25%, with differences under 50% off and 85% right in sign). RPBE met it. Trends between faces are barely tested. No measured case had a halogen, a precursor or a large ligand, or was on Mo or a silicide. That check is of clean faces. Among spectators only two values were checked, water's binding among O on Ru and CO's barrier to burning among O on Rh (with 0.44 of a layer, against the measured 0.5), and the mean absolute error was 0.18 eV (20% of the mean size) in rev-vdW-DF2, 0.33 (37%) in r²SCAN+rVV10, 0.18 (21%) in optB88-vdW and 0.27 (30%) in RPBE. These are too few for a pass."], "members": [{"member": "none", "rev-vdW-DF2": -1.62, "r²SCAN+rVV10": -1.84, "optB88-vdW": -1.56, "RPBE": -0.54}, {"member": "CH2CHCH2*, 3 in the cell, or 3.0 a nm²", "note": "Its own record lists doubts.", "r²SCAN+rVV10": -0.71, "optB88-vdW": -0.68, "RPBE": 0.7}, {"member": "PF3*, 3 in the cell, or 3.0 a nm²", "rev-vdW-DF2": -1.35, "r²SCAN+rVV10": -1.69, "optB88-vdW": -1.33, "RPBE": 0.32}, {"member": "Cl*, 6 in the cell, or 5.9 a nm²", "note": "Its own record lists doubts. ", "rev-vdW-DF2": -0.64, "r²SCAN+rVV10": -0.67, "optB88-vdW": -0.64, "RPBE": 1.0}, {"member": "CH3*, 8 in the cell, or 7.9 a nm²", "rev-vdW-DF2": 1.88, "r²SCAN+rVV10": 1.38, "optB88-vdW": 2.09, "RPBE": 3.94}, {"member": "F*, 12 in the cell, or 11.9 a nm²", "note": "Its own record lists doubts. ", "r²SCAN+rVV10": -2.01, "optB88-vdW": -1.68, "RPBE": -0.08}, {"member": "Al*, 16 in the cell, or 15.8 a nm²", "note": "Its own record lists doubts.", "rev-vdW-DF2": -1.29, "r²SCAN+rVV10": -1.23, "optB88-vdW": -1.39, "RPBE": -0.48}, {"member": "Rh*, 16 in the cell, or 15.8 a nm²", "note": "On the lowest proposed path DFT found no saddle, and its start relaxed straight to the products. Its own record lists doubts.", "rev-vdW-DF2": -2.49, "r²SCAN+rVV10": -2.87, "optB88-vdW": -2.44, "RPBE": -1.18}]}]}